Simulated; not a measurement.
{"formula": "MnPdIrO6", "space_group": "P-31c", "property": "Bader charges", "method": {"name": "r²SCAN+U (U = 1.7 eV on Mn), with Bader's analysis of the density", "program": "our DFT code", "known_error": "In our tests on over 100 crystals, our DFT code's and VASP's mean charges of an element differed by 0.01 e in the median, and by about 0.3 e at most, in perchlorates, where our DFT code's match a calculation with all the electrons."}, "notes": ["A Bader charge is not an oxidation state: in a salt it's usually smaller, and in an alloy it also counts how the atoms share the space.", "Our own script averages the atoms' charges, and gives any maximum of the density on a bond between two like atoms of a non-metal or metalloid to those atoms.", "Electrons between the atoms, as in an electride, count as an atom's unless the density has a maximum there.", "The values leave out spin–orbit coupling.", "The remaining notes are on the crystal's structure and ground state.", "The magnetic orders were compared without spin–orbit coupling, which is strong on Ir, and can change which is lowest.", "r²SCAN+U can choose the wrong magnetic order, or give one to a crystal that really has none."], "caution": "The crystal's structure or ground state is in some doubt; see the notes after the results.", "values": {"mean_charges_e": {"Mn": 1.79, "Pd": 1.52, "Ir": 2.16, "O": -0.91}, "mean_basin_volumes_Å3": {"Mn": 8.9, "Pd": 10.7, "Ir": 10.8, "O": 11.2}}, "structure": {"cell": {"a": 5.074, "c": 8.756}, "sites": [["Mn", "2b", 0, 0, 0], ["Pd", "2c", "1/3", "2/3", 0.25], ["Ir", "2d", "2/3", "1/3", 0.25], ["O", "12i", 0.0084, 0.3523, 0.6283]], "relaxed_in": "r²SCAN+U (U = 1.7 eV on Mn)", "starting_structure": "a calculated one from the Alexandria database"}, "ground_state": {"method": "r²SCAN+U", "program": "our DFT code", "energy_above_hull_meV_per_atom": 121, "magnetic_order": "ferrimagnetic", "kind_of_order_is_decided_in_this_method": false}, "notes_on_the_results": {"notes": ["The remaining notes are on the crystal's structure and ground state.", "The crystal comes out as a metal with its U, which suits insulators: a U favours moments, and an order of charges or orbitals that would open a gap can be missed."]}, "run_times": {"this_property": ["Our DFT code, r²SCAN+U single point with Bader charges (18 atoms, 600 k-points, spin-polarised): 42 s on 16 vCPUs (AMD EPYC)."]}}